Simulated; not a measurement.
{"formula": "TiFeRhAl", "space_group": "F-43m", "property": "infrared spectrum", "method": {"name": "r²SCAN, from the harmonic vibrations at Γ and the Born charges", "program": "dft", "known_error": "In our tests of r²SCAN on 200 measured infrared and Raman lines of 41 crystals, half of the frequencies were within 1.6% and nine in ten within 7%, soft ones worst, but no intensity was compared with a measurement."}, "notes": ["By symmetry, the optical modes are 3T2, seen in both Raman and infrared spectra.", "The lines are at their harmonic, transverse frequencies. Stability away from Γ wasn't calculated. Intensities are areas, averaged over directions and for a mole of the formula as it's written. A relative one has the largest as 100. Only the main shares of the kinetic energy are given.", "The remaining notes are on the crystal's structure and ground state.", "In an intermetallic compound, boride, carbide or silicide of a transition metal, the gap in r²SCAN can be too wide as well as too narrow."], "values": {"infrared_active_lines": 3, "strongest_line_cm-1": 273, "its_intensity_km_per_mol": 3557, "total_intensity_km_per_mol": 4351, "highest_polar_longitudinal_frequency_cm-1": 359, "lines": [{"frequency_cm-1": 262, "symmetry": "T2", "relative_intensity": 6, "raman_active": true, "kinetic_energy": "Rh 52%, Fe 36%"}, {"frequency_cm-1": 273, "symmetry": "T2", "relative_intensity": 100, "raman_active": true, "kinetic_energy": "Ti 61%, Fe 36%"}, {"frequency_cm-1": 340, "symmetry": "T2", "relative_intensity": 16, "raman_active": true, "kinetic_energy": "Al 86%"}]}, "structure": {"cell": {"a": 5.924}, "sites": [["Ti", "4a", 0, 0, 0], ["Fe", "4c", 0.25, 0.25, 0.25], ["Rh", "4d", 0.75, 0.75, 0.75], ["Al", "4b", 0.5, 0.5, 0.5]], "relaxed_in": "r²SCAN", "starting_structure": "a calculated one from the Open Quantum Materials Database"}, "ground_state": {"method": "r²SCAN", "program": "dft", "energy_above_hull_meV_per_atom": 0, "magnetic_order": "none"}, "notes_on_the_results": {"notes": ["The Born charges, as means over directions and each element's atoms, are 5.66 for Ti, −4.36 for Fe, −4.19 for Rh and 2.89 for Al. A flat surface's strongest phonon polariton, at which the permittivity is −1, lies at 358 cm⁻¹, and most of its motion is that of lines of higher frequency than the one at 273 cm⁻¹."]}, "run_times": {"this_property": ["r²SCAN DFPT Γ-point phonons, permittivity and Born charges with their ground state (4 atoms, 9×9×9 k-mesh, 14×14×14 k-mesh for the density and further k-points of its own for the field's response): 73 s on 4 vCPUs (AMD EPYC)."]}}